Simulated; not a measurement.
{"formula": "K3(SeO4)F", "space_group": "I4/mcm", "property": "lattice thermal conductivity", "of": {"temperature_K": 300}, "method": {"name": "the phonons' Boltzmann equation with three-phonon, four-phonon and isotope scattering, and wave-like tunnelling between branches, on forces from r²SCAN", "program": "The DFT code, phono3py 4.13 and FourPhonon 1.3, with our own scripts for the force constants", "known_error": "In our tests near 300 K, some in PBEsol, crystals that were too anharmonic for this method or had imaginary modes came out at 0.3 to 4 times the measured value."}, "notes": ["The crystal is taken as perfectly ordered, and any mixing of its elements on one kind of site, as in a solid solution, would usually lower the conductivity, and greatly if their masses differ widely.", "An element's sites are numbered in the order in which the structure lists them.", "Wavevectors q are in the reciprocal axes of the conventional cell.", "The remaining notes are on the crystal's structure and ground state.", "The gap in r²SCAN is typically 20 to 30% too narrow, by our tests."], "caution": "Some of these results are doubtful; see the notes after them.", "values": {"conductivity_W_per_m_K": null}, "structure": {"cell": {"a": 7.282, "c": 11.429}, "sites": [["K", "4a", 0, 0, 0.25], ["K", "8h", 0.1875, 0.6875, 0], ["Se", "4b", 0, 0.5, 0.25], ["O", "16l", 0.1286, 0.6286, 0.3356], ["F", "4c", 0, 0, 0]], "relaxed_in": "r²SCAN", "starting_structure": "a calculated one from the Materials Project"}, "ground_state": {"method": "r²SCAN", "program": "dft", "energy_above_hull_meV_per_atom": 0, "magnetic_order": "none"}, "notes_on_the_results": {"notes": ["The conductivity isn't settled, since at 300 K the calculated widths of its phonons are on average 36.8% of their frequencies, counting none as over 100%, and we trust this perturbation theory only up to 8%. Without four-phonon scattering, whose calculated rates are unsure once they are so high, the mean width would be 12.2%. The fitted force constants give no imaginary phonon.", "The solution itself came to 0.64 W/(m K), as a mean over directions. That and the figures below may be far off, and count as no values. In our tests, crystals that were too anharmonic mostly came out at 0.4 to 0.9 times their measured conductivities, but CuI at 4 times. The force constants were fitted to the forces in 66 randomly displaced supercells, with Born charges found by perturbation theory with r²SCAN.", "By direction, the solution came to 0.65 W/(m K) in the plane of a and b, and 0.62 along c.", "The heat capacity is 2.04 MJ/(m³ K). In displacements as large as classical thermal motion's, the cubic forces are 18% of the harmonic ones. The strongest bonds set that figure, which says little of a loosely held atom. Over all the modes, most of which carry little heat, the phonons' widths are on average 36.8% of their frequencies, and would be 12.2% without four-phonon scattering. Four-phonon collisions make 47% of the scattering of those that carry the heat.", "Half of the heat is carried by phonons below 40 cm⁻¹, and nine tenths below 338, in a spectrum that reaches 918 and whose widest gap runs from 429 to 850. Half is carried by free paths of over 1.4 nm, in modes that hold 0.74% of the heat capacity. Half is carried by phonons that are faster than 2.1 km/s, and half by those that live longer than 0.91 ps. These medians follow whichever modes still carry the heat, so more scattering can raise them.", "By frequency, in steps of 50 cm⁻¹ from zero, the shares of the heat are 54, 8, 11, 9, 6, 0, 5, 1 and 6%. By branch, counted from the lowest at each wavevector, the first 6 carry 20, 24, 12, 1, 1 and 0%, and the other 48 together 42%.", "These are the 8 modes with the largest shares of the heat on this mesh of 490 wavevectors, each with its number of equivalent wavevectors, its frequency, speed and lifetime, and their joint share: branch 2 at q = (1/7, 0, 1/5), ×8, 23 cm⁻¹, 2.6 km/s, 3.8 ps, 5.7%; branch 2 at q = (1/7, 0, 0), ×4, 18 cm⁻¹, 2.8 km/s, 4.5 ps, 4.7%; branch 1 at q = (1/7, 0, 0), ×4, 15 cm⁻¹, 2.3 km/s, 5.5 ps, 4.1%; branch 3 at q = (1/7, 0, 0), ×4, 26 cm⁻¹, 3.9 km/s, 1.5 ps, 3.3%; branch 1 at q = (1/7, 0, 1/5), ×8, 19 cm⁻¹, 2.1 km/s, 2.7 ps, 2.6%; branch 3 at q = (0, 0, 1/5), ×2, 25 cm⁻¹, 4.2 km/s, 2.1 ps, 2.3%; branch 3 at q = (1/7, 0, 1/5), ×8, 39 cm⁻¹, 4.1 km/s, 0.59 ps, 2.3%; branch 1 at q = (0, 0, 1/5), ×2, 17 cm⁻¹, 2.8 km/s, 4.9 ps, 2.3%. The modes nearest Γ also stand for the longer waves that the mesh misses, so their shares, and those of the lowest frequencies, depend on the mesh. The four-phonon rates are sampled at random, so the lifetime and share of a mode that is scattered mostly that way can be far off.", "It would be 43% higher without four-phonon scattering, the same with one isotope of each element, and the same by relaxation times. Tunnelling between modes gives 76% of it, or 0.48 W/(m K), which is left out of the shares of the heat above. Our own correction for the longest sound waves, which phono3py's mesh samples poorly, gives 4% of the conductivity. In grains of 100 nm, whose walls scatter every phonon, it is 0.63 W/(m K), or 98% as much. That includes 0.48 W/(m K) of tunnelling, which was calculated again with the walls' scattering added to the modes' widths. Of the heat in those grains, tunnelling aside, half is carried below 45 cm⁻¹ and nine tenths below 340, and the lowest three branches carry 54%. With tunnelling, the conductivity within such a grain is 0.64 W/(m K) along a, 0.64 along b and 0.61 along c. Tunnelling isn't calculated again for the mean values without four-phonon scattering and with one isotope of each element, but is held at 0.48 W/(m K).", "By the fitted force constants, the lowest optical mode at Γ is 57 cm⁻¹, with 44% of its kinetic energy on O, 41% on Se and 16% on K (15% on K2); and the lowest mode of the waves that double the cell, at the zone-boundary point q = (0, 0, 1), is 20 cm⁻¹, with 75% of its kinetic energy on O and 24% on F. Under 40 cm⁻¹ the fit can be off by tens of cm⁻¹, and can hide a weak instability. A mode can be low because its atoms are heavy, so these shares needn't show which atom is held most loosely.", "At 300 K its phonons are strongly damped. Heat then also shifts their frequencies, which is left out, and can change the value by a third or more. The widths and the four-phonon share may be too high, and the conductivity too low, since the crystal has stiff bonds, with phonons up to 918 cm⁻¹, and where such bonds swing, as in a molecular ion, this method can overstate four-phonon scattering.", "In its harmonic spectrum, by frozen waves, a mode at Γ or on the zone's boundary is too soft, beside the calculation's noise, to be sure of its frequency or that it's real."]}, "run_times": {"this_property": ["Drawing of randomly displaced supercells: 2 s on 4 vCPUs (AMD EPYC).", "r²SCAN single point, 48 runs: from 9 s (90 atoms, 2 k-points) to 30 s (90 atoms, 9 k-points) on 16 vCPUs (AMD EPYC), summing to 11 min.", "r²SCAN single point, 22 runs: from 19 s (54 atoms, 4 k-points) to 23 s (72 atoms, 2 k-points) on 4 vCPUs (AMD EPYC), summing to 7.7 min.", "r²SCAN DFPT permittivity and Born charges with their ground state (18 atoms, 32 k-points, further k-points of its own for the field's response): 10 s on 16 vCPUs (AMD EPYC).", "phono3py and FourPhonon, phonon Boltzmann transport with three-phonon scattering and randomly sampled four-phonon processes, after a fit of force constants to given forces (18 atoms, 490 three-phonon q-points): 4.2 min on 16 vCPUs (Intel Xeon).", "Together these used 4.6 vCPU-hours."]}}